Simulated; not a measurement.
{"formula": "SrPd12B6", "space_group": "R-3m", "property": "electric field gradients and quadrupole couplings", "method": {"name": "r²SCAN", "program": "our DFT code", "known_error": "In our tests on 74 crystals, 83 quadrupole couplings of various elements lay typically 10% from the measured ones, and within 25% four times in five, though small ones can be far off."}, "notes": ["The gradients are for atoms at rest. Vzz is the tensor's principal value of largest size. A coupling is the size of eQVzz/h, for the isotope's tabulated quadrupole moment Q (Stone, IAEA, INDC(NDS)-0833, 2021). A site's number counts its element's sites in the structure's order."], "caution": "Some of these results are doubtful; see the notes after them.", "structure": {"cell": {"a": 10.519, "c": 8.08}, "sites": [["Sr", "3a", 0, 0, 0], ["Pd", "18g", 0.3703, 0, 0.5], ["Pd", "18h", 0.0905, 0.9095, 0.3669], ["B", "18h", 0.1369, 0.8631, 0.6312]], "relaxed_in": "r²SCAN", "starting_structure": "a guess, made by putting other elements into another crystal's structure, and relaxing or resizing it with learned potentials"}, "values": {"sites": {"Sr": {"Vzz_1e21_V_per_m2": -2.21, "asymmetry": 0.0, "isotope": "87Sr", "quadrupole_coupling_size_MHz": 16.3, "highest_NQR_line_MHz": 2.71}, "Pd1": {"Vzz_1e21_V_per_m2": 5.88, "asymmetry": 0.72, "isotope": "105Pd", "quadrupole_coupling_size_MHz": 93.8, "highest_NQR_line_MHz": 26.0}, "Pd2": {"Vzz_1e21_V_per_m2": 6.53, "asymmetry": 0.96, "isotope": "105Pd", "quadrupole_coupling_size_MHz": 104, "highest_NQR_line_MHz": 27.8}, "B": {"Vzz_1e21_V_per_m2": 0.69, "asymmetry": 0.3, "Vzz_axis": "at 53° to its shortest bond (to Pd)", "isotope": "11B", "quadrupole_coupling_size_MHz": 0.676, "highest_NQR_line_MHz": 0.343}}}, "ground_state": {"method": "r²SCAN", "program": "our DFT code", "energy_above_hull_meV_per_atom": 81, "magnetic_order": "none"}, "notes_on_the_results": {"notes": ["By Löwdin's projections, B's p orbital along the axis of Vzz holds 0.75 electrons, and the two across it 0.84 each on average. These counts move charge from anions to cations, so they compare only between sites with like neighbours, and to about 0.03 electron. In our tests an imbalance of under 0.2 electron followed the gradient poorly.", "The gradient at Pd1 and Pd2 is what is left of large parts that cancel. In our repeats of gradients over 0.3 × 10²¹ V/m² that passed our other checks, our DFT code's and VASP's sizes differed by over a quarter at 3 of 36 sites of Pd and 12 of 55 of Pt.", "At Sr, Pd1 and Pd2, a coarser mesh of k-points may change the gradient by up to a quarter, or by 0.04 × 10²¹ V/m² where it is small.", "Where the asymmetry is near 1, Vzz's sign and axis say little."]}, "run_times": {"this_property": ["Our DFT code, r²SCAN single point with electric field gradients, 2 runs (19 atoms): 22 s (350 k-points) and 24 s (800 k-points) on 16 vCPUs (Intel Xeon).", "Our DFT code, r²SCAN single point (19 atoms, 350 k-points): 24 s on 16 vCPUs (Intel Xeon).", "Together these used 19 vCPU-minutes."]}}